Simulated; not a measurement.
{"formula": "Ba4YPu3O12", "space_group": "Im-3m", "property": "band gap", "method": {"name": "HSE06, without phonons or spin–orbit coupling", "program": "dft", "known_error": "We have no test on such magnets, and in our tests on four magnetic dioxides of actinides HSE06 missed the measured gap by 0.3 eV on average."}, "notes": ["HSE06 with spin–orbit coupling isn't set up here for magnets.", "Spin–orbit coupling, which is left out, splits a partly filled f shell, and may change this gap markedly.", "The remaining notes are on the crystal's structure and ground state.", "A partly filled 5f shell has several states in r²SCAN, and a calculation can end in one that is up to 0.1 eV per atom above the lowest, with another gap and another ranking of the magnetic orders.", "r²SCAN can give a metal moments that are too large, or that the real one lacks, and can choose the wrong order."], "caution": "Some of these results are doubtful; see the notes after them.", "values": {"band_gap_eV": 1.07, "gap_type": null, "least_direct_gap_eV": null, "band_gap_with_spin_orbit_eV": null}, "structure": {"cell": {"a": 8.736}, "sites": [["Ba", "8c", 0.25, 0.25, 0.25], ["Y", "2a", 0, 0, 0], ["Pu", "6b", 0, 0.5, 0.5], ["O", "12d", 0.25, 0, 0.5], ["O", "12e", 0.2558, 0, 0]], "relaxed_in": "r²SCAN", "starting_structure": "a calculated one from the Alexandria database"}, "ground_state": {"method": "r²SCAN", "program": "dft", "energy_above_hull_meV_per_atom": 37, "band_gap_eV": 0.0, "band_gap_with_spin_orbit_eV": 0.0, "magnetic_order": "antiferromagnetic"}, "notes_on_the_results": {"notes": ["Whether the gap is direct is left open, since the calculated cell, of 40 atoms, is nearly 8 copies of a smaller one, whose bands it folds together.", "HSE06's state is the lower of two that were found with the d or f orbitals filled differently, by 30 meV per atom.", "The structure was relaxed as a metal's, since r²SCAN leaves it no gap.", "The remaining notes are on the crystal's structure and ground state.", "The ground state's moments on plutonium are the spins alone, without the orbital moments that spin–orbit coupling brings. The real moments on plutonium, and their order, may be quite different, or they may vanish.", "The ground state's Fermi level lies less than 0.1 eV above a gap of about 0.6 eV, with 4 electrons between them for every 40 atoms, and less than 0.1 eV below a gap of about 1.1 eV, with 2 holes between them for every 40 atoms. r²SCAN puts the filled 5f levels of plutonium too high and the empty ones too low, which can close a gap. Such salts are usually insulators, so the real crystal may well have a gap."]}, "run_times": {"this_property": ["HSE06 single point with band energies, 2 runs (40 atoms, 3×3×3 k-mesh, bands at 6 k-points, spin-polarised): 18 min to 9.4 h each on 32 vCPUs (Intel Xeon).", "PBEsol+U single point, 2 runs (40 atoms, 4 k-points, spin-polarised): 23 to 88 s each on 4 vCPUs (Intel Xeon).", "PBEsol+U search for the lowest filling of the orbitals (40 atoms, 4 k-points, spin-polarised, light settings): 25 min on 4 vCPUs (Intel Xeon).", "HSE06 single point with band energies, with its SCF unconverged (40 atoms, 3×3×3 k-mesh, bands at 6 k-points, spin-polarised): 9.1 min on 32 vCPUs (Intel Xeon).", "Together these used 318 vCPU-hours."]}}